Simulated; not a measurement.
{"formula": "Ba2RhAuN", "space_group": "P4/mmm", "property": "optical response and colour of a metal", "method": {"name": "r²SCAN+rVV10", "program": "dft", "known_error": "In our tests on 21 metals, its reflectance near 633 nm missed the measured one by 4 percentage points in the median, but by 19 to 28 in copper, TiN and AuAl₂, and in an earlier test by 38 in VN."}, "notes": ["The spectrum is that of independent particles, without local fields or spin–orbit coupling. The free electrons' damping isn't calculated, but taken as 0.1 eV. The transitions between bands are smeared by 0.1 eV, and their lifetimes, which would smooth peaks and dips, are left out.", "A reflectance is a flat surface's at normal incidence, and the colour is that of its mirror reflection in daylight. They and ε are means over polarisations. The film is free-standing and has that mean ε, and the sunlight is AM1.5G. The sphere is far smaller than the wavelength, and a value for a range is a mean over photon energy.", "r²SCAN+rVV10 puts the filled d bands of Au too high, so any transitions from them begin too low, in a true metal by some tenths of an eV.", "The lowest plasmon is taken as the first energy at which ε₁ rises through zero with an ε₂ under 2, or under 5 if that zero is sharp. The strongest peak of energy loss can lie far higher. Over 8 eV ε₁ often grazes zero, so the plasmon can be many eV wide, and another zero could have counted. Its energy hasn't been tested against measurement."], "values": {"unscreened_plasma_energy_of_free_electrons_eV": 4.33, "least_unscreened_plasma_energy_over_polarisations_eV": 3.27, "polarisation_of_plasmon_and_onset": "along c", "lowest_plasmon_eV": 10.41, "interband_onset_eV": null, "reflectance_percent": {"450 nm": 38, "550 nm": 43, "633 nm": 48, "650 nm": 49}, "permittivity_at_633_nm": {"ε1": 0.48, "ε2": 9.7}, "interband_ε2": {"0.5 eV": 2.4, "0.75 eV": 9.5, "1 eV": 13, "1.25 eV": 14, "1.5 eV": 9.4, "2 eV": 9.2, "3 eV": 6.1, "5 eV": 5.8}, "colour_CIELAB": {"L*": 72, "a*": -1, "b*": 7, "C*": 7}, "sunlight_absorbed_by_an_opaque_piece_percent": 53, "daylight_through_a_10_nm_film_percent": 45, "width_of_hyperbolic_range_eV": 0.22, "absorption_of_a_small_sphere_in_water_um2_per_um3": {"400 to 700 nm": 26, "700 to 1350 nm": 7.6}, "mean_interband_ε2_from_800_to_2500_nm": 11}, "structure": {"cell": {"a": 5.683, "c": 3.787}, "sites": [["Ba", "2e", 0, 0.5, 0.5], ["Rh", "1a", 0, 0, 0], ["Au", "1c", 0.5, 0.5, 0], ["N", "1b", 0, 0, 0.5]], "relaxed_in": "r²SCAN+rVV10", "starting_structure": "a calculated one from the Open Quantum Materials Database"}, "ground_state": {"method": "r²SCAN+rVV10", "program": "dft", "energy_above_hull_meV_per_atom": 0, "magnetic_order": "none"}, "notes_on_the_results": {"notes": ["The free electrons' plasma energy is 4.33 eV (3.3 across c and 5.9 along c). The plasmon is given for light polarised along c, where the crystal conducts best. That polarisation's ε₁ first rises through zero at 2.94 eV, but with an ε₂ of 3.9 that is too damped to count as a plasmon. With such a loss a zero counts only if its width is under a fifth of its energy, and this one's width is 0.85 eV. The lowest zero that is sharp, or has little loss, is the plasmon at 10.41 eV.", "Up to 8 eV, the mean ε₂ of the transitions between bands has local peaks of 14 at 1.2 eV, 6.3 at 4.7 eV and 4.4 at 6.7 eV. For light polarised along c, the ε₂ of the transitions between bands is already over 1 at 0.3 eV, the lowest energy that is looked at, so no onset is given. A clear window, in which it stays under 1 just above the plasmon, is looked for only where the plasmon lies under 5 eV.", "At 633 nm, by axis, ε is 5.0 + 11i across c and −8.6 + 7.6i along c. Depending on the polarisation, it reflects 38% across c and 68% along c, a contrast of 30 points.", "The absorption of a small sphere of it in water has no strong, clear peak between 0.5 and 5 eV, but rises to 63 μm² per μm³ by 5 eV. The sphere's plasmon needs ε₁ near −3.5 and a small ε₂.", "From 1.50 eV to 1.72 eV the crystal is hyperbolic: ε₁ is negative for one polarisation and positive for another, and in both larger in size than ε₂. The loss matters least at 1.63 eV, where ε is 8.3 + 6.4i across c and −17 + 13i along c. Its lower end is set by the positive ε₁, and just beyond it ε is 4.9 + 5.1i across c. Its upper end is set by the positive ε₁, and just beyond it ε is 8.8 + 8.9i across c."]}, "run_times": {"this_property": ["r²SCAN+rVV10 single point with independent-particle optics (5 atoms, 504 k-points, 252-point k-mesh for the optics, 83 bands, k·p interpolation between the k-points): 44 s on 4 vCPUs (AMD EPYC)."]}}